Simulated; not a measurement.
{"material": "amorphous La₁O₁.₂₉N₀.₁₄ on AlGaAs₂", "family": "amorphous insulators on silicon, germanium and other cubic channels", "design": {"channel": "AlGaAs2", "host": "La", "guest": null, "share": 0.4, "nitrogen": 0.1}, "what": "one periodic stack of amorphous La₁O₁.₂₉N₀.₁₄ and AlGaAs₂(001), with two interfaces", "formula": "Al24Ga24La48As40N8O72", "method": "A stack is periodic, with two abrupt interfaces on AlGaAs₂(001), and has no native oxide, interlayer, hydrogen or fixed charge. Both of the channel's faces end in Al and Ga. The insulator has just enough extra anions to take the electrons of the faces' cut bonds. The channel is an unstrained, ordered cell of eight atoms, and not a random alloy. The insulator was melted and quenched between the faces by the learned potential PET-MAD, with every mass set to 25 u, under restraints that keep the channel whole, its back bonds free of anions, the anions apart and the film unpolarised. Then r²SCAN relaxed it for up to about eight steps at one k-point, with the channel's inner planes held, and lined up the two sides by the potentials at their atoms. The insulator's edges are medians over 6 cells of the glass alone, which PET-MAD quenched and r²SCAN relaxed. They are from PBE0 with 1/ε∞ of exact exchange, in one snapshot of PET-MAD's zero-point and 300 K vibrations. The channel's edges are HSE06's at r²SCAN's lattice, with the valence edge raised as spin–orbit coupling raises r²SCAN's. The code is our DFT code, but for the channel's lattice and spin–orbit shift and the glass's ε∞, which are VASP's.", "check_against_measurements": {"summary": "This method failed its check, against internal photoemission from one group on 12 channels and photoemission from seven groups on silicon. Between channels, a change in the insulator's conduction edge over the channel's valence edge was 0.68 eV off (root mean square), where 0.5 was allowed and predicting no change gives 0.70. A change of insulator was 0.69 eV off for electrons, against 0.64, and 0.87 for holes, against 0.92. Without silica, both were about twice as far off as predicting no change. Against internal photoemission, the conduction edges of insulators other than silica lay 0.5 eV too low on silicon, on average, and 0.5 eV too high on germanium. Barriers for holes were 0.7 eV too high on average, and Al₂O₃'s and HfO₂'s on silicon 0.9 to 2.3 eV too high. Nine of the alloy channels weren't compared, SiGe among them. The channel's gap, which the barrier for electrons subtracts, is unchecked, as are the density, the permittivity and the bonds.", "properties": {}}, "caveats": ["The potential feels no long-range field, and it sets where the ions near the interface end up, and so the interface's dipole. Melting eight pairs again in r²SCAN moved their mean barriers by up to 0.7 eV, and the standard errors leave that out.", "A stack has a gap if r²SCAN gives it over 0.3 eV at its one k-point. The others are averaged in, and the mean is unsound if they are the majority.", "By our own rule, a cell is partly crystallised if its cations' strongest Bragg peak is over half a perfect crystal's. Glassy ones have 0.15 to 0.4 of it, and some lie between.", "The hybrid's gaps of these glasses can miss those of real films by about 2 eV either way. Silica's is 9.9 eV against a measured 8.9 (Afanas'ev and Stesmans, 2000)."], "this_stack": {"electron_barrier_ev": 1.205, "hole_barrier_ev": 0.978, "r2scan_gap_at_one_k_point_ev": 1.996}, "mean_of_all_stacks": {"electron_barrier_ev": 1.019, "hole_barrier_ev": 1.164, "percent_with_a_gap": 100.0}, "partly_crystallised": false, "strongest_bragg_peak_of_the_cations": 0.322, "mean_atom_of_the_channel_faces": {"bonds_to_insulator_anions": 1.875, "bonds_to_insulator_cations": 0.0, "bonds_along_the_face": 0.0, "share_with_under_four_bonds": 0.125}, "largest_force_left_ev_angstrom": 0.287, "quench_ps": 13.8, "structure_from_learned_potential": {"lattice_angstrom": [[11.347, 0.0, 0.0], [0.0, 11.347, 0.0], [0.0, 0.0, 33.846]], "sites_fractional": [["Al", 0.9771, 0.9719, 0.4245], ["Ga", 0.2701, 0.2702, 0.4164], ["Al", 0.9919, 0.4928, 0.4256], ["Ga", 0.2858, 0.7872, 0.4278], ["Al", 0.501, 0.0044, 0.419], ["Ga", 0.6947, 0.1949, 0.4081], ["Al", 0.478, 0.4857, 0.4244], ["Ga", 0.7594, 0.7613, 0.4161], ["As", 0.1175, 0.3748, 0.3792], ["As", 0.3756, 0.1271, 0.3761], ["As", 0.1298, 0.8772, 0.3819], ["As", 0.3735, 0.6296, 0.382], ["As", 0.6198, 0.3759, 0.3797], ["As", 0.8756, 0.1192, 0.38], ["As", 0.6245, 0.8767, 0.376], ["As", 0.878, 0.6201, 0.3796], ["Al", 0.9988, 0.2488, 0.3357], ["Ga", 0.2476, 0.0, 0.336], ["Al", 0.0039, 0.7514, 0.3374], ["Ga", 0.2491, 0.5038, 0.3373], ["Al", 0.4991, 0.2523, 0.3346], ["Ga", 0.75, 0.9972, 0.3342], ["Al", 0.4979, 0.7476, 0.3363], ["Ga", 0.7507, 0.4986, 0.3362], ["As", 0.1246, 0.125, 0.2934], ["As", 0.3754, 0.375, 0.2934], ["As", 0.1246, 0.625, 0.2934], ["As", 0.3754, 0.875, 0.2934], ["As", 0.6246, 0.125, 0.2934], ["As", 0.8754, 0.375, 0.2934], ["As", 0.6246, 0.625, 0.2934], ["As", 0.8754, 0.875, 0.2934], ["Al", 0.0, 0.0, 0.2514], ["Ga", 0.25, 0.25, 0.2514], ["Al", 0.0, 0.5, 0.2514], ["Ga", 0.25, 0.75, 0.2514], ["Al", 0.5, 0.0, 0.2514], ["Ga", 0.75, 0.25, 0.2514], ["Al", 0.5, 0.5, 0.2514], ["Ga", 0.75, 0.75, 0.2514], ["As", 0.1246, 0.375, 0.2095], ["As", 0.3754, 0.125, 0.2095], ["As", 0.1246, 0.875, 0.2095], ["As", 0.3754, 0.625, 0.2095], ["As", 0.6246, 0.375, 0.2095], ["As", 0.8754, 0.125, 0.2095], ["As", 0.6246, 0.875, 0.2095], ["As", 0.8754, 0.625, 0.2095], ["Al", 0.0, 0.25, 0.1676], ["Ga", 0.25, 0.0, 0.1676], ["Al", 0.0, 0.75, 0.1676], ["Ga", 0.25, 0.5, 0.1676], ["Al", 0.5, 0.25, 0.1676], ["Ga", 0.75, 0.0, 0.1676], ["Al", 0.5, 0.75, 0.1676], ["Ga", 0.75, 0.5, 0.1676], ["As", 0.1246, 0.125, 0.1257], ["As", 0.3754, 0.375, 0.1257], ["As", 0.1246, 0.625, 0.1257], ["As", 0.3754, 0.875, 0.1257], ["As", 0.6246, 0.125, 0.1257], ["As", 0.8754, 0.375, 0.1257], ["As", 0.6246, 0.625, 0.1257], ["As", 0.8754, 0.875, 0.1257], ["Al", 0.0018, 0.9978, 0.0832], ["Ga", 0.2569, 0.2446, 0.0841], ["Al", 0.0025, 0.5023, 0.0826], ["Ga", 0.2501, 0.746, 0.0822], ["Al", 0.5034, 0.9985, 0.0844], ["Ga", 0.7513, 0.248, 0.0845], ["Al", 0.499, 0.5016, 0.0835], ["Ga", 0.7577, 0.7426, 0.0833], ["As", 0.1407, 0.3792, 0.0433], ["As", 0.3844, 0.1182, 0.04], ["As", 0.1147, 0.8628, 0.0397], ["As", 0.3797, 0.6254, 0.0374], ["As", 0.6267, 0.3734, 0.0445], ["As", 0.8748, 0.1251, 0.0396], ["As", 0.6275, 0.8716, 0.0434], ["As", 0.8871, 0.6273, 0.037], ["Al", 0.0386, 0.2317, 0.0059], ["Ga", 0.2348, 0.0011, 0.0046], ["Al", 0.9738, 0.7824, 0.9862], ["Ga", 0.2889, 0.4637, 0.9965], ["Al", 0.5009, 0.2611, 0.0003], ["Ga", 0.7898, 0.9497, 0.0062], ["Al", 0.5335, 0.7307, 0.9984], ["Ga", 0.737, 0.508, 0.0027], ["La", 0.4947, 0.7508, 0.4896], ["O", 0.0527, 0.5375, 0.7067], ["La", 0.8448, 0.7129, 0.5821], ["O", 0.412, 0.3697, 0.9786], ["N", 0.4595, 0.3785, 0.8295], ["O", 0.6831, 0.5334, 0.6366], ["O", 0.2845, 0.6224, 0.7176], ["O", 0.6707, 0.816, 0.6039], ["O", 0.0238, 0.572, 0.616], ["La", 0.3086, 0.4438, 0.7678], ["O", 0.4679, 0.0065, 0.8696], ["O", 0.142, 0.3926, 0.8054], ["O", 0.6015, 0.2352, 0.6245], ["La", 0.4718, 0.5974, 0.8415], ["O", 0.8885, 0.3088, 0.697], ["O", 0.2105, 0.4286, 0.5366], ["La", 0.9996, 0.5038, 0.9446], ["La", 0.0099, 0.2399, 0.469], ["La", 0.6281, 0.388, 0.7817], ["O", 0.5614, 0.3246, 0.7165], ["O", 0.5791, 0.9973, 0.6572], ["La", 0.7347, 0.5278, 0.4907], ["O", 0.2991, 0.7045, 0.8807], ["O", 0.8328, 0.3381, 0.8039], ["O", 0.9488, 0.109, 0.9009], ["O", 0.7219, 0.8517, 0.8672], ["La", 0.2074, 0.5658, 0.6566], ["O", 0.2139, 0.209, 0.4643], ["O", 0.8818, 0.3551, 0.6108], ["La", 0.8071, 0.225, 0.9415], ["O", 0.9948, 0.411, 0.8818], ["O", 0.5802, 0.1962, 0.9609], ["O", 0.4189, 0.8805, 0.596], ["O", 0.0416, 0.1746, 0.7711], ["La", 0.2399, 0.8142, 0.5656], ["O", 0.806, 0.0237, 0.6947], ["O", 0.6738, 0.5933, 0.5561], ["La", 0.7924, 0.4647, 0.8652], ["O", 0.2195, 0.5211, 0.9514], ["O", 0.9163, 0.5908, 0.5278], ["La", 0.1119, 0.7011, 0.7523], ["O", 0.702, 0.742, 0.4676], ["La", 0.0273, 0.8768, 0.6617], ["O", 0.6996, 0.294, 0.8911], ["La", 0.5569, 0.5256, 0.6913], ["La", 0.5931, 0.9997, 0.582], ["O", 0.7993, 0.43, 0.9589], ["O", 0.9994, 0.0306, 0.6196], ["O", 0.6398, 0.6285, 0.9836], ["N", 0.2258, 0.7633, 0.4826], ["La", 0.5979, 0.9403, 0.8204], ["La", 0.2451, 0.2321, 0.5574], ["La", 0.0239, 0.2059, 0.6543], ["La", 0.9238, 0.9077, 0.8734], ["La", 0.9843, 0.0312, 0.5518], ["O", 0.2594, 0.6234, 0.8017], ["La", 0.2819, 0.542, 0.4901], ["O", 0.4407, 0.2063, 0.5404], ["O", 0.779, 0.0257, 0.5448], ["O", 0.0038, 0.2874, 0.9595], ["La", 0.3597, 0.1819, 0.8405], ["O", 0.2081, 0.0114, 0.5435], ["N", 0.0153, 0.0279, 0.4731], ["La", 0.9217, 0.0147, 0.7511], ["O", 0.3831, 0.6724, 0.5461], ["O", 0.1327, 0.1203, 0.9916], ["O", 0.3599, 0.1968, 0.9108], ["La", 0.0199, 0.4391, 0.5654], ["O", 0.8686, 0.6259, 0.9013], ["N", 0.5214, 0.5314, 0.4732], ["O", 0.87, 0.7503, 0.65], ["O", 0.335, 0.0838, 0.6832], ["La", 0.7904, 0.6819, 0.7724], ["La", 0.2647, 0.8686, 0.8332], ["La", 0.5137, 0.3581, 0.9114], ["O", 0.3958, 0.061, 0.7897], ["O", 0.0329, 0.2355, 0.5351], ["La", 0.9859, 0.2074, 0.8363], ["O", 0.1716, 0.0927, 0.8553], ["La", 0.386, 0.9038, 0.6605], ["O", 0.7521, 0.5468, 0.7255], ["O", 0.88, 0.8574, 0.4371], ["O", 0.4951, 0.5556, 0.7622], ["La", 0.9842, 0.3855, 0.7562], ["O", 0.9442, 0.8132, 0.7354], ["N", 0.1903, 0.2943, 0.6223], ["O", 0.0736, 0.0385, 0.7008], ["O", 0.4868, 0.8039, 0.9556], ["O", 0.9765, 0.5861, 0.7928], ["N", 0.4041, 0.901, 0.4446], ["La", 0.5293, 0.6677, 0.5974], ["La", 0.463, 0.022, 0.9344], ["La", 0.524, 0.2803, 0.4887], ["O", 0.2465, 0.8643, 0.7615], ["La", 0.7011, 0.7178, 0.9212], ["O", 0.0128, 0.8188, 0.5504], ["La", 0.7032, 0.8477, 0.6792], ["O", 0.6519, 0.8346, 0.7575], ["O", 0.6888, 0.3457, 0.519], ["La", 0.6776, 0.1789, 0.6819], ["La", 0.2706, 0.7268, 0.9442], ["O", 0.3708, 0.3791, 0.4393], ["O", 0.4046, 0.4928, 0.6455], ["O", 0.5143, 0.7423, 0.6808], ["O", 0.8929, 0.4072, 0.4526], ["La", 0.6911, 0.3771, 0.5877], ["La", 0.236, 0.0959, 0.7424], ["La", 0.3628, 0.2768, 0.661], ["La", 0.7318, 0.9645, 0.4838], ["O", 0.2687, 0.9649, 0.9507], ["La", 0.2349, 0.0043, 0.4764], ["O", 0.2565, 0.3019, 0.7201], ["O", 0.4624, 0.7938, 0.8164], ["La", 0.4279, 0.7477, 0.7494], ["O", 0.0744, 0.7993, 0.8409], ["O", 0.0913, 0.5588, 0.4576], ["O", 0.5762, 0.9084, 0.5204], ["O", 0.2092, 0.7849, 0.6382], ["N", 0.852, 0.8677, 0.965], ["O", 0.592, 0.5484, 0.8958], ["La", 0.8797, 0.5129, 0.6664], ["O", 0.6833, 0.5619, 0.8163], ["La", 0.1068, 0.5703, 0.8451], ["La", 0.1502, 0.1491, 0.923], ["La", 0.0166, 0.7357, 0.4854], ["O", 0.0653, 0.7147, 0.9524], ["O", 0.8817, 0.0246, 0.8206], ["N", 0.6075, 0.1092, 0.445]]}, "structure_after_r2scan": {"lattice_angstrom": [[11.347, 0.0, 0.0], [0.0, 11.347, 0.0], [0.0, 0.0, 33.846]], "sites_fractional": [["Al", 0.9716, 0.9713, 0.4225], ["Ga", 0.2663, 0.2653, 0.4159], ["Al", 0.984, 0.485, 0.4234], ["Ga", 0.2769, 0.7833, 0.4258], ["Al", 0.4946, 0.0006, 0.418], ["Ga", 0.6915, 0.1946, 0.4078], ["Al", 0.4745, 0.4801, 0.4233], ["Ga", 0.7578, 0.7543, 0.4142], ["As", 0.1158, 0.3713, 0.3783], ["As", 0.3732, 0.1256, 0.3749], ["As", 0.1264, 0.8775, 0.3803], ["As", 0.3699, 0.6265, 0.3815], ["As", 0.6177, 0.3746, 0.3787], ["As", 0.8708, 0.1179, 0.3785], ["As", 0.6219, 0.8733, 0.3756], ["As", 0.877, 0.617, 0.3775], ["Al", 0.9964, 0.2465, 0.3355], ["Ga", 0.2463, 0.9988, 0.3353], ["Al", 0.0025, 0.7505, 0.3369], ["Ga", 0.247, 0.5012, 0.3372], ["Al", 0.4976, 0.2506, 0.3343], ["Ga", 0.747, 0.9944, 0.3339], ["Al", 0.4953, 0.7452, 0.3362], ["Ga", 0.7484, 0.4962, 0.3356], ["As", 0.1246, 0.125, 0.2934], ["As", 0.3754, 0.375, 0.2934], ["As", 0.1246, 0.625, 0.2934], ["As", 0.3754, 0.875, 0.2934], ["As", 0.6246, 0.125, 0.2934], ["As", 0.8754, 0.375, 0.2934], ["As", 0.6246, 0.625, 0.2934], ["As", 0.8754, 0.875, 0.2934], ["Al", 0.0, 0.0, 0.2514], ["Ga", 0.25, 0.25, 0.2514], ["Al", 0.0, 0.5, 0.2514], ["Ga", 0.25, 0.75, 0.2514], ["Al", 0.5, 0.0, 0.2514], ["Ga", 0.75, 0.25, 0.2514], ["Al", 0.5, 0.5, 0.2514], ["Ga", 0.75, 0.75, 0.2514], ["As", 0.1246, 0.375, 0.2095], ["As", 0.3754, 0.125, 0.2095], ["As", 0.1246, 0.875, 0.2095], ["As", 0.3754, 0.625, 0.2095], ["As", 0.6246, 0.375, 0.2095], ["As", 0.8754, 0.125, 0.2095], ["As", 0.6246, 0.875, 0.2095], ["As", 0.8754, 0.625, 0.2095], ["Al", 0.0, 0.25, 0.1676], ["Ga", 0.25, 0.0, 0.1676], ["Al", 0.0, 0.75, 0.1676], ["Ga", 0.25, 0.5, 0.1676], ["Al", 0.5, 0.25, 0.1676], ["Ga", 0.75, 0.0, 0.1676], ["Al", 0.5, 0.75, 0.1676], ["Ga", 0.75, 0.5, 0.1676], ["As", 0.1246, 0.125, 0.1257], ["As", 0.3754, 0.375, 0.1257], ["As", 0.1246, 0.625, 0.1257], ["As", 0.3754, 0.875, 0.1257], ["As", 0.6246, 0.125, 0.1257], ["As", 0.8754, 0.375, 0.1257], ["As", 0.6246, 0.625, 0.1257], ["As", 0.8754, 0.875, 0.1257], ["Al", 0.0017, 0.9995, 0.0831], ["Ga", 0.2561, 0.2466, 0.0833], ["Al", 0.0032, 0.5025, 0.0822], ["Ga", 0.2499, 0.7466, 0.0822], ["Al", 0.5009, 0.0014, 0.0839], ["Ga", 0.7496, 0.25, 0.0846], ["Al", 0.4988, 0.5021, 0.083], ["Ga", 0.7567, 0.7442, 0.0836], ["As", 0.1425, 0.3836, 0.0423], ["As", 0.3862, 0.1252, 0.039], ["As", 0.1176, 0.8667, 0.0406], ["As", 0.3798, 0.6282, 0.038], ["As", 0.6277, 0.3756, 0.044], ["As", 0.8746, 0.1299, 0.0408], ["As", 0.6259, 0.8735, 0.0445], ["As", 0.8876, 0.6318, 0.0383], ["Al", 0.0371, 0.2354, 0.0061], ["Ga", 0.2361, 0.0066, 0.0044], ["Al", 0.976, 0.7868, 0.9883], ["Ga", 0.2921, 0.4703, 0.9945], ["Al", 0.5034, 0.2682, 0.9978], ["Ga", 0.7875, 0.956, 0.0081], ["Al", 0.5321, 0.7357, 0.9987], ["Ga", 0.738, 0.5145, 0.0033], ["La", 0.4885, 0.7415, 0.4864], ["O", 0.0399, 0.5822, 0.7073], ["La", 0.8336, 0.7086, 0.5812], ["O", 0.4176, 0.38, 0.9773], ["N", 0.4678, 0.4048, 0.8338], ["O", 0.6726, 0.5484, 0.6357], ["O", 0.2843, 0.6412, 0.7184], ["O", 0.6625, 0.819, 0.5998], ["O", 0.0192, 0.5793, 0.6149], ["La", 0.3173, 0.4653, 0.7653], ["O", 0.4819, 0.0456, 0.866], ["O", 0.1616, 0.4056, 0.8069], ["O", 0.5546, 0.2782, 0.6328], ["La", 0.475, 0.6268, 0.8413], ["O", 0.9185, 0.3435, 0.6973], ["O", 0.2055, 0.4156, 0.5331], ["La", 0.0046, 0.5098, 0.944], ["La", 0.0057, 0.2399, 0.4691], ["La", 0.6309, 0.4146, 0.7825], ["O", 0.5307, 0.3543, 0.7237], ["O", 0.5617, 0.0032, 0.6468], ["La", 0.7268, 0.5188, 0.4912], ["O", 0.2917, 0.7216, 0.8798], ["O", 0.8402, 0.3592, 0.8028], ["O", 0.9382, 0.1181, 0.8977], ["O", 0.7237, 0.8627, 0.8691], ["La", 0.1951, 0.5931, 0.6596], ["O", 0.2124, 0.2034, 0.4638], ["O", 0.865, 0.3634, 0.6104], ["La", 0.8062, 0.2364, 0.9397], ["O", 0.9994, 0.4202, 0.8809], ["O", 0.583, 0.2014, 0.959], ["O", 0.404, 0.8781, 0.5922], ["O", 0.0354, 0.1876, 0.7723], ["La", 0.227, 0.8081, 0.5635], ["O", 0.7589, 0.0595, 0.6984], ["O", 0.6597, 0.5919, 0.5545], ["La", 0.8029, 0.4911, 0.8622], ["O", 0.2237, 0.5284, 0.9497], ["O", 0.9081, 0.5807, 0.5274], ["La", 0.1094, 0.7317, 0.7559], ["O", 0.7046, 0.7312, 0.4658], ["La", 0.0164, 0.8812, 0.6627], ["O", 0.7102, 0.3189, 0.8893], ["La", 0.5453, 0.5388, 0.6903], ["La", 0.5769, 0.0, 0.5745], ["O", 0.8036, 0.4405, 0.96], ["O", 0.9647, 0.0237, 0.619], ["O", 0.6383, 0.6329, 0.9848], ["N", 0.2138, 0.7609, 0.4798], ["La", 0.618, 0.9571, 0.8217], ["La", 0.2364, 0.2192, 0.5548], ["La", 0.993, 0.2125, 0.6509], ["La", 0.9246, 0.9228, 0.8671], ["La", 0.9687, 0.0274, 0.5512], ["O", 0.2653, 0.6413, 0.8006], ["La", 0.2734, 0.5364, 0.4886], ["O", 0.4396, 0.1776, 0.5404], ["O", 0.7651, 0.0296, 0.5397], ["O", 0.0041, 0.291, 0.9595], ["La", 0.3501, 0.2146, 0.8418], ["O", 0.1933, 0.0044, 0.5424], ["N", 0.0063, 0.0292, 0.4708], ["La", 0.9003, 0.0414, 0.748], ["O", 0.3697, 0.6677, 0.543], ["O", 0.1281, 0.1212, 0.9929], ["O", 0.3458, 0.205, 0.912], ["La", 0.0182, 0.4338, 0.5677], ["O", 0.8771, 0.6408, 0.9023], ["N", 0.5155, 0.5287, 0.4716], ["O", 0.8568, 0.7585, 0.6496], ["O", 0.3683, 0.1138, 0.6857], ["La", 0.79, 0.7002, 0.7679], ["La", 0.2653, 0.9065, 0.8297], ["La", 0.5254, 0.3828, 0.9078], ["O", 0.3561, 0.0982, 0.7899], ["O", 0.0226, 0.2292, 0.5347], ["La", 0.9785, 0.2274, 0.8365], ["O", 0.1655, 0.0992, 0.8564], ["La", 0.3733, 0.9203, 0.6569], ["O", 0.7395, 0.559, 0.724], ["O", 0.878, 0.8535, 0.4337], ["O", 0.4983, 0.5836, 0.7632], ["La", 0.9996, 0.4071, 0.7557], ["O", 0.9384, 0.8428, 0.7332], ["N", 0.1655, 0.2858, 0.6165], ["O", 0.0611, 0.0566, 0.6974], ["O", 0.4872, 0.8112, 0.9562], ["O", 0.9802, 0.6019, 0.7949], ["N", 0.3959, 0.8964, 0.4419], ["La", 0.5161, 0.6741, 0.5955], ["La", 0.4604, 0.0392, 0.9312], ["La", 0.5148, 0.2681, 0.489], ["O", 0.2499, 0.8896, 0.7572], ["La", 0.7105, 0.7311, 0.9246], ["O", 0.9947, 0.8157, 0.5466], ["La", 0.6929, 0.8651, 0.6741], ["O", 0.6513, 0.8535, 0.7557], ["O", 0.6701, 0.3418, 0.5211], ["La", 0.5897, 0.1711, 0.687], ["La", 0.2728, 0.7384, 0.9436], ["O", 0.3684, 0.3737, 0.4378], ["O", 0.3882, 0.5176, 0.6428], ["O", 0.5052, 0.7668, 0.6786], ["O", 0.8814, 0.4001, 0.4489], ["La", 0.6721, 0.3853, 0.5904], ["La", 0.2224, 0.1223, 0.7395], ["La", 0.3332, 0.3088, 0.6565], ["La", 0.728, 0.9584, 0.4802], ["O", 0.2672, 0.971, 0.9503], ["La", 0.2248, 0.9966, 0.4752], ["O", 0.2306, 0.3358, 0.716], ["O", 0.4621, 0.8246, 0.816], ["La", 0.4308, 0.7726, 0.7491], ["O", 0.0762, 0.8263, 0.8308], ["O", 0.0813, 0.5491, 0.4564], ["O", 0.5705, 0.899, 0.5155], ["O", 0.1982, 0.7986, 0.6372], ["N", 0.852, 0.8699, 0.9686], ["O", 0.5975, 0.5706, 0.8955], ["La", 0.8724, 0.5269, 0.6667], ["O", 0.6888, 0.5909, 0.8149], ["La", 0.1224, 0.5852, 0.8451], ["La", 0.1464, 0.1495, 0.9232], ["La", 0.0024, 0.7262, 0.4835], ["O", 0.0684, 0.7186, 0.9553], ["O", 0.8478, 0.0321, 0.8166], ["N", 0.6014, 0.1064, 0.4431]]}, "definitions": "The barrier for holes is the channel's valence edge less the insulator's, and that for electrons is the insulator's conduction edge less the channel's. By our own rule, the glass's valence edge passes over one filled level for every 20 anions, which in oxides usually puts it 0.2 to 0.7 eV under the highest, and with nitrogen can put it further. Its conduction edge passes over up to as many empty levels that are spread over fewer than ten atoms.", "run_times": ["r²SCAN and HSE06 on the channel's crystal in our DFT code (8 atoms): 41 s on 16 vCPUs (AMD EPYC).", "melt, quench and vibrations of the glass with PET-MAD, 6 runs (90 atoms): 1,530 to 3,086 s each on 4 vCPUs (AMD EPYC).", "r²SCAN relaxation of the glass in our DFT code, 6 runs (90 atoms): 169 to 448 s each on 16 vCPUs (AMD EPYC, Intel Xeon).", "levels of the glass in our DFT code, once with HSE06 and twice with dielectric-dependent PBE0, 6 runs (90 atoms): 265 to 980 s each on 16 vCPUs (AMD EPYC, Intel Xeon).", "melt and quench of the insulator on the channel with PET-MAD, 10 runs (216 atoms): 424 to 1,223 s each on 16 vCPUs (AMD EPYC, Intel Xeon).", "r²SCAN relaxation of the stack in our DFT code, 10 runs (216 atoms): 259 to 570 s each on 16 vCPUs (AMD EPYC, Intel Xeon)."]}